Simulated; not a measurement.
{"material": "amorphous Mo₅₄Al₁₇Ni₁₇Zr₁₂", "family": "amorphous metals", "design": {"base": "Mo", "second": "Zr", "second_percent": 12, "third": "Ni", "third_percent": 17, "fourth": "Al", "fourth_percent": 17}, "nominal_atomic_percent": {"Al": 17.0, "Mo": 54.0, "Ni": 17.0, "Zr": 12.0}, "method": "The learned potential PET-MAD-S 1.6 cooled 6 melts of about 100 atoms (starting temperature 2200 to 2600 K) at 24 to 29 K/ps, with its pressure corrected to DFT's, to 45% of their starting temperature, and then to 300 K in a few ps. r²SCAN then relaxed each glass's atoms and volume at 0 K. So fast a quench leaves more disorder than a real glass has, and the composition may really crystallise or unmix. VASP then calculated the cells in r²SCAN at one k-point, without spin. A cell counts as relaxed if no force is over 0.15 eV/Å. For the moduli, our DFT code relaxed the atoms of each cell further, to a tolerance of 0.01 eV/Å, in r²SCAN at one k-point, at VASP's volume and with spin treated as in VASP. In the cells that gave moduli, no atom moved by more than 0.03 Å. Our DFT code then relaxed the atoms again under each of six strains, at ±1%. A cell gives no moduli if an atom then moves by over 0.15 Å. The cells that stay elastic may be stiffer than the others. A standard error from two or three cells can be far too small. One k-point is coarse for a metal, so a finer mesh could move the moduli either way. The moduli are Voigt's averages, an upper bound. Neighbours are counted within the mean of their solid-angle shells, and their means are over the atoms. The mean bond length averages each kind of bond's median. In the list of neighbours alone, the pairs of Zr with any metal are instead counted up to the first minimum in each pair's radial distribution function, pooled over our metallic glasses: 3.84 Å for Al–Zr, 4.04 Å for Mo–Zr, 3.74 Å for Ni–Zr and 4.18 Å for Zr–Zr. Those minima are broad, and cutoffs that were 0.1 Å shorter would lower the count around Zr by 2%. The longest of those pairs needn't touch. The solid-angle shells leave out a large atom's furthest neighbours, so the mean coordination number is under this list's average of 12.9, and the mean bond length is shorter than it would be over this list's pairs. Counts up to those minima weren't in the check against measurements. The formation energy is from the elements' crystals and molecules, whose runs had their own cutoff and k-meshes, with no correction.", "check_against_measurements": {"summary": "Against measurements on amorphous metals, this method's mean error, and its root-mean-square error in a change, were: density 3% high and 9% (31 cases); Young's modulus 9% low and 17% (58 cases, and 2 with no value). Over amorphous materials of all sorts, they were 1% high and 2% for 50 bond lengths, and 1% high and 13% for 53 coordination numbers. No formation energy or thermal conductivity was compared. Magnetisations were compared almost only for alloys rich in Fe, Co and Ni. The spins start parallel, so a dilute alloy can keep a moment here and really be no ferromagnet, as Co₄₅Y₅₅ did, with 0.12 T. Moduli for which DFT relaxed the atoms under strain, as here, weren't compared with measurements. In those that were, a learned potential proposed how the atoms shift, which relaxes them less fully, and so gives stiffer values. So this record's method is probably further below measured moduli, on average, than that comparison shows.", "properties": {"density": {"bar": "missed, with an error in a change of 9%, against a bar of 5.5% and 80% for predicting no change", "least_change_taken_as_resolved": "10%"}, "Young's modulus": {"bar": "unchecked", "least_change_taken_as_resolved": "22%"}}}, "density_g_per_cm3": {"mean": 8.182, "standard_error": 0.017, "cells": 5}, "youngs_modulus_gpa": {"mean": 128.582, "standard_error": 7.321, "cells": 3}, "mean_coordination": {"mean": 12.498, "standard_error": 0.067, "cells": 5}, "mean_bond_length_angstrom": {"mean": 2.827, "standard_error": 0.003, "cells": 5}, "formation_energy_ev_per_atom": {"mean": 0.011, "standard_error": 0.004, "cells": 5}, "reuss_lower_bound_on_youngs_modulus_gpa": 122.834, "neighbours": {"Al": {"Al": {"number": 1.0, "median_distance_angstrom": 2.762}, "Mo": {"number": 6.849, "median_distance_angstrom": 2.791}, "Ni": {"number": 2.244, "median_distance_angstrom": 2.484}, "Zr": {"number": 1.965, "median_distance_angstrom": 2.983}}, "Mo": {"Al": {"number": 2.173, "median_distance_angstrom": 2.791}, "Mo": {"number": 7.063, "median_distance_angstrom": 2.825}, "Ni": {"number": 1.712, "median_distance_angstrom": 2.705}, "Zr": {"number": 2.011, "median_distance_angstrom": 3.147}}, "Ni": {"Al": {"number": 2.271, "median_distance_angstrom": 2.484}, "Mo": {"number": 5.459, "median_distance_angstrom": 2.705}, "Ni": {"number": 1.341, "median_distance_angstrom": 2.585}, "Zr": {"number": 2.129, "median_distance_angstrom": 2.808}}, "Zr": {"Al": {"number": 2.817, "median_distance_angstrom": 2.983}, "Mo": {"number": 9.083, "median_distance_angstrom": 3.147}, "Ni": {"number": 3.017, "median_distance_angstrom": 2.808}, "Zr": {"number": 1.5, "median_distance_angstrom": 3.379}}}, "notes_on_the_results": {"remarks": ["Cell 1 gave no elastic constants. An atom moved by over 0.15 Å under a strain of 1%, which doesn't count as elastic.", "Cell 3 gave no elastic constants. An atom moved by over 0.15 Å under a strain of 1%, which doesn't count as elastic.", "Cell 5 gave no relaxation. The relaxation stalled."]}, "run_times": ["tight r²SCAN relaxation in our DFT code, 5 runs (98 to 102 atoms): 31 to 80 s each on 16 vCPUs (AMD EPYC).", "r²SCAN relaxations in our DFT code at a strain of each sign, 24 runs (98 to 102 atoms): 62 to 166 s each on 16 vCPUs (AMD EPYC, Intel Xeon)."]}